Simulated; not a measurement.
{"formula": "Sc3Zr2S8", "space_group": "C2/m", "property": "orbital make-up of the electronic states", "method": {"name": "r²SCAN, with Löwdin's projections of the states", "program": "our DFT code", "known_error": "In our tests on 61 crystals, our DFT code and VASP agreed within 0.05 eV on a centre and 1 point on a share nine times in ten, but another choice of orbitals often changes a share by 10 to 60% of itself, and typically moves a centre by 0.1 eV, or by 0.3 for an early metal's d and 0.7 for a metal's p."}, "notes": ["Our DFT code projects the states on free atoms' orbitals, made orthogonal by Löwdin's method, and our own script averages over energy, so counts and shares are approximate.", "A shell's centre is the mean energy of the middle 80% of its filled states, over all its element's atoms, and its marks are the means around their 10% and 90% points. Its count includes its share of the bonds, so a formally empty shell has one too.", "Energies are from the Fermi level, and states are counted down to −17 eV. A shell may have gaps between its marks, so its centre is a mean and needn't be a level. Weight in a distant band can pull a mark far out, and the centre too.", "Densities of states are of both spins, and are converged to about 5%, except beside narrow peaks and in dips. Those at the Fermi level are averaged over about 0.1 eV, so beside a steep edge they take in its tail.", "The rest of the states lies in shells that aren't named, such as most elements' outer s, or in no orbital, as between the atoms. Most metals' empty p shells aren't projected on, so their neighbours' counts and shares take in part of that weight.", "The d shell of Sc is wide enough to take in part of the neighbours' states, so its weight in the filled states and at the Fermi level can be too high."], "structure": {"cell": {"a": 12.046, "b": 7.419, "c": 6.315, "beta": 91.31}, "sites": [["Sc", "2a", 0, 0, 0], ["Sc", "4h", 0, 0.2514, 0.5], ["Zr", "4i", 0.2692, 0, 0.006], ["S", "4i", 0.12, 0, 0.6763], ["S", "4i", 0.3868, 0, 0.3314], ["S", "8j", 0.1323, 0.236, 0.169]], "relaxed_in": "r²SCAN", "starting_structure": "a calculated one from the Alexandria database"}, "values": {"filled_shells": {"Sc 3d": {"electrons_per_atom": 1.6, "centre_eV": null, "lower_mark_eV": null, "upper_mark_eV": -2.0}, "Zr 4d": {"electrons_per_atom": 2.6, "centre_eV": null, "lower_mark_eV": null, "upper_mark_eV": -1.1}, "S 3p": {"electrons_per_atom": 4.7, "centre_eV": -3.77, "lower_mark_eV": -5.4, "upper_mark_eV": -2.2}}, "states_at_the_fermi_level_per_eV_per_atom": 0.22, "mean_states_per_eV_per_atom_in_ranges_from_the_fermi_level": {"−1.5 to 0 eV": 0.051, "−0.3 to 0 eV": 0.18, "0 to 0.3 eV": 0.28, "0 to 1.5 eV": 0.7}, "shares_at_the_fermi_level_percent": {"Zr 4d": 51, "Sc 3d": 32, "S 3p": 12, "the rest": 5}, "states_at_the_fermi_level_per_eV_per_atom_of_its_element": {"Sc 3d": 0.3, "Zr 4d": 0.73, "S 3p": 0.042}}, "ground_state": {"method": "r²SCAN", "program": "our DFT code", "energy_above_hull_meV_per_atom": 79, "magnetic_order": "none"}, "notes_on_the_results": {"notes": ["Part of Sc 3d lies far down, among the s bands, which pull its lower mark down to −10.5 eV, and can pull its centre too, which comes out at −4.14 eV, so neither is given as a value.", "Part of Zr 4d lies far down, among the s bands, which pull its lower mark down to −10.7 eV, and can pull its centre too, which comes out at −4.44 eV, so neither is given as a value.", "Within 1.5 eV of the Fermi level the density of states, per eV and atom and averaged over about 0.1 eV, is highest (1.07) at +1.10 eV. Unaveraged, it is under 0.002, as in a gap or a very light band, from about −1.63 to −0.53 eV."]}, "run_times": {"this_property": ["Our DFT code, r²SCAN single point with density of states (13 atoms, 6×6×6 k-mesh, 11×11×11 k-mesh for the density of states): 44 s on 16 vCPUs (AMD EPYC)."]}}